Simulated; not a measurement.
{"formula": "Mn2CoSn", "space_group": "Imm2", "property": "altermagnetism and spin splitting", "method": {"name": "r²SCAN", "program": "dft", "known_error": "Its classing of a given order agreed with a second analysis for all 137 antiferromagnets in our tests, so it is as sure as the calculated order and structure."}, "notes": ["These values belong to the calculated collinear order, which may well not be the real one, and another order would have others.", "The values leave out spin–orbit coupling.", "The remaining notes are on the crystal's structure and ground state.", "r²SCAN puts the magnetic metals Cr, Fe and Co too low in energy beside many of their compounds, so one that has been made can seem unstable, most of all where that element is among its competing phases.", "r²SCAN can give a metal moments that are too large, or that the real one lacks, and can choose the wrong order.", "r²SCAN's large moments on Mn made several metals' volumes over 5% too large in our tests."], "caution": "The crystal's structure or ground state is in some doubt; see the notes after the results.", "structure": {"cell": {"a": 3.534, "b": 4.172, "c": 8.183}, "sites": [["Mn", "2a", 0, 0, 0], ["Mn", "2b", 0, 0.5, 0.2531], ["Co", "2a", 0, 0, 0.5149], ["Sn", "2b", 0, 0.5, 0.7606]], "relaxed_in": "r²SCAN", "starting_structure": "a calculated one from the Materials Project"}, "values": {"is_altermagnet": false, "largest_spin_moment_within_a_sphere_μB": 3.71}, "ground_state": {"method": "r²SCAN", "program": "dft", "energy_above_hull_meV_per_atom": 76, "magnetic_order": "antiferromagnetic"}, "notes_on_the_results": {"notes": ["In the calculated order, spins are parallel out to 2.63 Å, and opposed in all of the Mn1–Mn2 pairs at 2.68 Å and in none of the Co–Mn1 pairs at 2.74 Å. An element's sites are numbered as they come in the structure. The real crystal's pattern can be another.", "It isn't an altermagnet, since a translation takes one spin's atoms to the other's, which makes the two spins' bands the same at every k-point. None of the orders that were searched is one.", "The remaining notes are on the crystal's structure and ground state.", "The crystal's relaxation began in space group F-43m with 4 atoms in the primitive cell, and didn't keep that symmetry.", "Against the structure on which the magnetic orders were first compared, the lowest one's relaxation strains the crystal by up to 26.3% and shifts atoms by up to 0.05 Å."]}}